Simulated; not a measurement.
{"formula": "K2Pt", "space_group": "Fm-3m", "property": "refractive index and optical absorption", "method": {"name": "r²SCAN with spin–orbit coupling, by independent particles, with the shift that would give HSE06's gap without the coupling, and without excitons, local fields or phonons", "program": "dft", "known_error": "In our tests it missed 15 measured gaps of compounds of Tl, Pb or Bi by 0.4 eV on average, mostly too low, and eight refractive indices were 4% too high."}, "notes": ["Each transition is smeared by 0.1 eV, which limits how well an onset is placed.", "The onsets share the error of HSE06's gap. In our tests on nine compounds of Pd, Pt or Ir without moments, none an oxide, fluoride or chloride, HSE06 missed the measured gap by 0.3 eV on average, either way.", "The remaining notes are on the crystal's structure and ground state.", "In an intermetallic compound, boride, carbide or silicide of a transition metal, the gap in r²SCAN can be too wide as well as too narrow.", "With spin–orbit coupling a gap in r²SCAN is usually too narrow, so it needn't be nearer the real one than the gap without."], "caution": "Some of these results are doubtful; see the notes after them.", "values": {"refractive_index_at_long_wavelengths": 2.34, "electronic_permittivity": 5.5, "refractive_index_at_589_nm": 3.01, "abbe_number": null, "onset_of_direct_absorption_at_1_per_μm_eV": 1.89, "onset_above_band_gap_eV": 0.08, "onset_of_direct_absorption_at_10_per_μm_eV": 2.17, "direct_absorption_at_589_nm_per_μm": 8.3, "efficiency_of_an_ideal_solar_cell_0.5_μm_thick_by_direct_absorption_percent": 23.6}, "structure": {"cell": {"a": 7.547}, "sites": [["K", "8c", 0.25, 0.25, 0.25], ["Pt", "4a", 0, 0, 0]], "relaxed_in": "r²SCAN", "starting_structure": "a calculated one from the Materials Project"}, "ground_state": {"method": "r²SCAN", "program": "dft", "energy_above_hull_meV_per_atom": 139, "magnetic_order": "none"}, "notes_on_the_results": {"notes": ["Every transition is moved up by 0.68 eV, which without the coupling would make the least direct gap 2.32 eV, as in HSE06. The coupling narrows r²SCAN's least direct gap by 0.43 eV, to 1.20 eV, which the shift makes 1.89 eV. It narrows r²SCAN's band gap by 0.44 eV, and the same change turns the 2.24 eV in HSE06 into 1.80 eV.", "Up to 9 eV, the mean ε₂, smoothed, has peaks of 6.1 at 2.5 eV, 13 at 3.7 eV, 3.4 at 5.5 eV and 1.6 at 7.7 eV.", "Light of 589 nm lies above the direct gap, so the index there is the real part of a complex one, which we haven't tested and which can change fast with the wavelength. The index doesn't rise from 656 nm to 486, where it is 2.92 and 2.78, so it has no Abbe number.", "Sunlight (AM1.5G) offers 19.6 mA/cm² above the band gap of 1.80 eV, of which a film 500 nm thick on a mirror, with no reflection at its front, absorbs 17.1 by direct transitions. With only the radiative loss of a perfect absorber with that gap, a film's efficiency would be 23.6%.", "Without the coupling, by the same functional and shift, absorption would reach 1 per μm at 2.32 eV, which is 0.08 eV above its band gap of 2.24 eV; the index at 589 nm would be 2.74; a film's efficiency would be 15.4%.", "The remaining notes are on the crystal's structure and ground state.", "An estimate puts this formula's other structure higher. It rests on a stored DFT result in the DFT code's r²SCAN+rVV10, shifted by a fit to the scale of the DFT code's r²SCAN. Only the shift depends on a structure that a learned potential relaxed."]}, "run_times": {"this_property": ["r²SCAN single point, 2 runs (3 atoms): 5 s (5×5×5 k-mesh) and 6 s (7×7×7 k-mesh) on 4 vCPUs (AMD EPYC).", "HSE06 single point with band energies (3 atoms, 5×5×5 k-mesh, bands at 3 k-points): 10 s on 16 vCPUs (AMD EPYC).", "r²SCAN+SOC single point with band energies (3 atoms, 5×5×5 k-mesh, with a search for the band edges over many further k-points): 8 s on 4 vCPUs (AMD EPYC).", "r²SCAN+SOC single point with independent-particle optics (3 atoms, 5×5×5 k-mesh, 30×30×30 k-mesh for the optics, 50 empty bands): 3.7 min on 16 vCPUs (AMD EPYC).", "r²SCAN single point with independent-particle optics (3 atoms, 5×5×5 k-mesh, 30×30×30 k-mesh for the optics, 25 empty bands): 22 s on 16 vCPUs (AMD EPYC).", "r²SCAN single point with independent-particle optics (3 atoms, 6×6×6 k-mesh, 25 empty bands): 13 s on 4 vCPUs (AMD EPYC).", "Together these used 70 vCPU-minutes."]}}